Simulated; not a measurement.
{"formula": "BaAg2Se2", "space_group": "I4/mmm", "property": "Bader charges", "method": {"name": "r²SCAN+rVV10, with Bader's analysis of the density", "program": "our DFT code", "known_error": "In our tests on over 100 crystals, our DFT code's and VASP's mean charges of an element differed by 0.01 e in the median, and by about 0.3 e at most, in perchlorates, where our DFT code's match a calculation with all the electrons."}, "notes": ["A Bader charge is not an oxidation state: in a salt it's usually smaller, and in an alloy it also counts how the atoms share the space.", "Our own script averages the atoms' charges, and gives any maximum of the density on a bond between two like atoms of a non-metal or metalloid to those atoms.", "The remaining notes are on the crystal's structure and ground state.", "r²SCAN+rVV10 puts Cu's and Ag's filled d levels too high, so such a compound's gap is typically 0.6 to 1.1 eV too narrow, and can close."], "caution": "The crystal's structure or ground state is in some doubt; see the notes after the results.", "values": {"mean_charges_e": {"Ag": 0.25, "Ba": 1.44, "Se": -0.97}, "mean_basin_volumes_Å3": {"Ag": 19.5, "Ba": 26.9, "Se": 28.4}}, "structure": {"cell": {"a": 4.162, "c": 14.152}, "sites": [["Ag", "4d", 0, 0.5, 0.25], ["Ba", "2a", 0, 0, 0], ["Se", "4e", 0, 0, 0.3783]], "relaxed_in": "r²SCAN+rVV10", "starting_structure": "a calculated one from the Alexandria database"}, "ground_state": {"method": "r²SCAN+rVV10", "program": "our DFT code", "energy_above_hull_meV_per_atom": 9, "magnetic_order": "none"}, "notes_on_the_results": {"notes": ["The remaining notes are on the crystal's structure and ground state.", "The crystal lies 9 meV per atom above another structure of this formula, one built by analogy with a form of BaAg₂Te₂, in space group Pnma."]}, "run_times": {"this_property": ["Our DFT code, r²SCAN+rVV10 single point with Bader charges (5 atoms, 400 k-points): 13 s on 4 vCPUs (AMD EPYC)."]}}